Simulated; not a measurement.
{"title": "Electromigration barriers: the Si vacancy on RhSi(110)", "crystal": {"formula": "RhSi", "structure": "B20", "space group": "P2_13 (198)", "r²SCAN conventional cell's edges in Å, and its angles": [4.683, 4.683, 4.683, 90.0, 90.0, 90.0]}, "face": "An ideal cut, bare and relaxed, with no search for a reconstruction or segregation. It has Si outermost. Of this plane's 6 ideal cuts it's the lowest in r²SCAN, at the exact composition. Those cuts are all between whole layers. A face with only part of its top layer wasn't among them, and can be lower.", "method": "Plane-wave PAW DFT, in a periodic slab of 92 atoms, 8.8 Å thick, with its lowest layers held, about 15 Å of vacuum and a dipole correction, at the perfect crystal's lattice at 0 K, with no spin–orbit coupling or zero-point energy. The learned potential PET-MAD proposed the starting structures, and gives none of the values. Structures and vibrations are r²SCAN's, without spin, with 0.25 eV of Gaussian smearing and k-points about 0.24 Å⁻¹ apart. Energies are single points on an interpolated mesh that is twice as fine, extrapolated from 0.15 eV of smearing to none, each with a search for lower electronic and magnetic states at 0.27 Å⁻¹. PBEsol and RPBE take those structures, scaled to their own volumes of the crystal. The smooth cutoff's middle is 450 eV in r²SCAN and 360 eV in the others. The vibrations of the saddle of hop 2 were run separately, in 8 minutes on an H100, and aren't among its listed runs.", "lab_check": "This method missed its lab check. The main method differed from 11 measured barriers of a metal's own adatom, on faces of Al, Cu, Ir, Rh and W, by 22% on average (9 too high), and gave no value for 1 more. Our limit for passing is 20%. Vacancies, formation energies and compounds' faces are unchecked.", "our_tests": "In r²SCAN, on pure metals, larger slabs moved 47 defects' easiest barriers on average by 5% of their mean size (0.29 eV at most, and 8 by over 10%), their formation energies by 10% (0.22 eV, and 22), and 39 activation energies by 4% (0.28 eV, and 7). Denser k-points moved barriers and activation energies by under 1% on average, and δD's prefactor by up to twofold. Compounds' faces weren't tested so. A search can miss a lower form or route. ", "about": "As this defect travels it carries 1 Si atom the other way. A migration barrier is the highest saddle of the lowest route found on which the defect advances without end, over the lowest form that has the same atoms, which needn't lie on that route. How much it carries depends on its number too, so the activation energy adds its formation energy, with atoms taken from or given to the bulk. That is an effective energy at 300 °C, with the chemical potentials that the bulk's single defects set at the exact composition. δD is its number per area in equilibrium, with its vibrations' entropy, times its diffusion coefficient and an atom's volume, on a terrace with no steps or thermal expansion. Neither δD nor the activation energy is given where it forms for under 0.15 eV in this slab, since a face with so cheap a defect wouldn't stay as it was cut. Rates are from classical harmonic transition-state theory, with the forms in equilibrium with each other, and are poor for barriers under about 0.15 eV. All methods use r²SCAN's vibrations of all the free atoms, in which any mode under 0.7 THz counts as that, but for a saddle's unstable one. Diffusion is that of a walk on the listed hops. A hop with no prefactor of its own takes that of r²SCAN's limiting one, and a form with no vibrations of its own takes the entropy of r²SCAN's lowest. The walk's count of parallel paths can be threefold off. The temperatures stand for a working chip, an accelerated test and the hottest step in making its wiring, at zero pressure. The current's force isn't calculated here. Lengths are in Å, volumes in Å³, charges in e and moments in μB. Bader charges are rough, and are left out where the program found their basins unstable.", "search": {"about": "The potential tried hops of near atoms of either element into an empty site, and of two in a chain where one alone fell back. The defect had to stay within about 5 Å across, with at most three further misplaced atoms or empty sites, and no deeper than 1.6 Å. That width left out its displaced neighbours. A second search, from another seed, went on from the first. It sought no saddle over 7 eV. r²SCAN screened the likely hops by single points, and refined the lowest routes by climbing-image elastic bands.", "on the potential": {"forms": 22, "elastic bands": 80}, "in r²SCAN": {"single points": 14, "relaxations": 3, "elastic bands": 4}}, "supercell": [[9.3657, -6.6226, 0.0], [9.3657, 6.6226, 0.0], [0.0, 0.0, 24.0]], "top layers of the clean face, in r²SCAN": {"Si": {"mean Bader charge": 0.57}, "Rh": {"mean Bader charge": -0.74}}, "forms, with energies over each method's lowest": [{"form": 1, "energy, eV": {"r²SCAN": 0.0, "PBEsol": 0.0, "RPBE": 0.0}, "in r²SCAN": {"parts": [{"part": "Si vacancy", "site's depth under the top": 0.0, "neighbours": {"Rh": "1 at 2.30, 1 at 2.55, 1 at 2.58, 1 at 2.68", "Si": "1 at 2.51, 1 at 2.78"}, "neighbours in the perfect cell": {"Rh": "1 at 2.39, 2 at 2.46, 1 at 2.48", "Si": "1 at 2.71, 1 at 2.85"}, "neighbours' mean Bader charges": {"Rh": -0.74, "Si": 0.63}}], "structure": {"elements, in order": "Si20Rh20Si23Rh28", "positions": [[10.1055, -4.3576, 6.5], [12.447, -0.6094, 8.1556], [13.3087, -3.3113, 8.765], [10.9673, -4.967, 9.2019], [10.1055, -1.0463, 9.8113], [5.4227, 2.265, 6.5], [17.1299, -0.6094, 8.1556], [8.6259, 3.3113, 8.765], [6.2845, 1.6556, 9.2019], [14.7884, -1.0463, 9.8113], [10.1055, 2.265, 6.5], [3.0813, -0.6094, 8.1556], [13.3087, 3.3113, 8.765], [10.9673, 1.6556, 9.2019], [10.1055, 5.5763, 9.8113], [14.7884, 2.265, 6.5], [7.7642, -0.6094, 8.1556], [8.6259, -3.3113, 8.765], [15.6502, 1.6556, 9.2019], [5.4227, -1.0463, 9.8113], [13.3339, -2.3007, 6.5], [3.056, 1.6556, 7.145], [0.7146, 0.0, 7.5106], [10.9925, -2.6663, 8.1556], [3.9682, 1.0106, 9.8113], [8.6511, 4.3219, 6.5], [7.7389, 1.6556, 7.145], [5.3975, 0.0, 7.5106], [6.3097, 3.9563, 8.1556], [8.6511, 1.0106, 9.8113], [3.9682, -2.3007, 6.5], [12.4217, 1.6556, 7.145], [10.0803, 0.0, 7.5106], [10.9925, 3.9563, 8.1556], [13.3339, 1.0106, 9.8113], [8.6511, -2.3007, 6.5], [7.7389, -4.967, 7.145], [14.7632, 0.0, 7.5106], [6.3097, -2.6663, 8.1556], [8.6511, -5.612, 9.8113], [12.4578, -3.9389, 11.5061], [3.9376, 0.0408, 12.0692], [10.9453, -1.6857, 12.5193], [10.119, -4.4157, 13.2624], [12.4029, -0.6795, 14.6131], [7.7294, 2.6788, 11.4639], [8.5877, 0.0322, 12.0764], [15.6355, -1.7016, 12.5265], [5.3814, 2.252, 13.5201], [17.0855, -0.5125, 14.74], [8.7395, 3.405, 15.226], [12.426, 2.6737, 11.4568], [13.2927, 0.0162, 12.0827], [10.9649, 4.9694, 12.4917], [10.1136, 2.1855, 13.2928], [2.9949, -0.5878, 14.6815], [13.3405, 3.3933, 15.2353], [7.7394, -3.9435, 11.4422], [17.9742, 0.0209, 12.0699], [6.264, -1.651, 12.4934], [14.7896, 2.1996, 13.2755], [7.6571, -0.5866, 14.6746], [8.6148, -3.1743, 15.2252], [12.4172, -1.6528, 10.4662], [10.0807, -3.3094, 10.8208], [1.626, 0.6549, 11.4135], [13.3425, -2.3781, 13.1053], [3.0289, 1.5917, 13.731], [0.597, -0.0673, 14.0107], [10.8989, -2.6265, 14.6663], [7.731, 4.9676, 10.4277], [5.3752, 3.3342, 10.8], [6.3155, 0.6774, 11.4483], [8.6869, 4.2412, 12.9846], [7.6991, 1.6634, 13.8479], [5.29, -0.0821, 14.032], [6.5141, 4.1059, 14.738], [3.0595, -1.6559, 10.4176], [10.0783, 3.3139, 10.7819], [11.002, 0.6638, 11.4444], [3.9631, -2.3674, 13.0007], [12.4046, 1.6213, 13.8198], [9.9508, -0.0766, 14.0113], [11.035, 3.9895, 14.6858], [7.7355, -1.6538, 10.3973], [5.3922, -3.3051, 10.8014], [15.6907, 0.6627, 11.4352], [8.5807, -2.3474, 12.9814], [7.7132, -4.9477, 13.8215], [14.6994, -0.0801, 14.007], [6.3086, -2.6342, 14.6984]]}}}, {"form": 2, "energy, eV": {"r²SCAN": 0.42, "PBEsol": 0.52, "RPBE": 0.41}, "in r²SCAN": {"parts": [{"part": "Si vacancy", "site's depth under the top": 0.6}]}}], "hops, with energies likewise": [{"hop": 1, "from form": 1, "to form": 1, "moves": ["Si goes 4.81 Å, from Si's site to Si's site"], "saddle, eV": {"r²SCAN": 1.76, "PBEsol": 1.78, "RPBE": 1.58}, "r²SCAN Vineyard prefactor from form 1, THz": 15.0}, {"hop": 2, "from form": 2, "to form": 1, "moves": ["Si goes 4.64 Å, from Si's site to Si's site"], "saddle, eV": {"r²SCAN": 1.84, "PBEsol": 2.08, "RPBE": 1.78}, "r²SCAN Vineyard prefactor from form 1, THz": 4.3}, {"hop": 3, "from form": 1, "to form": 2, "moves": ["Si goes 4.14 Å, from Si's site to Si's site"], "saddle, eV": {"r²SCAN": 2.08, "PBEsol": 2.23, "RPBE": 1.92}, "r²SCAN Vineyard prefactor from form 1, THz": 4.4}], "directions": {"along [001]": {"the hops in one period of r²SCAN's route, each in some orientation and sense": [1], "limiting hop": {"r²SCAN": 1, "PBEsol": 1, "RPBE": 1}, "migration barrier, eV": {"r²SCAN": 1.76, "PBEsol": 1.78, "RPBE": 1.58, "spread": "0.21 eV, or 12% of their mean size"}, "activation energy, with its formation, eV": {"r²SCAN": 2.41, "PBEsol": 2.45, "RPBE": 2.12, "spread": "0.33 eV, or 14% of their mean size"}, "rates": {"r²SCAN unstable mode, i THz": 3.2, "r²SCAN Vineyard prefactor from form 1, in the fixed cell, THz": 15.0, "log10 of the passages over one such saddle each way, per second, over the number of defects in the lowest form": {"100 °C": {"r²SCAN": -10.6, "PBEsol": -10.9, "RPBE": -8.1, "spread": 2.8}, "300 °C": {"r²SCAN": -2.3, "PBEsol": -2.5, "RPBE": -0.7, "spread": 1.8}, "400 °C": {"r²SCAN": 0.0, "PBEsol": -0.2, "RPBE": 1.4, "spread": 1.6}}}, "log10 of the defect's own diffusion coefficient at 300 °C, in cm²/s": {"r²SCAN": -16.9, "PBEsol": -17.1, "RPBE": -15.3}, "log10 of δD, in cm³/s": {"100 °C": {"r²SCAN": -42.6, "PBEsol": -43.2, "RPBE": -38.7, "spread": 4.5}, "300 °C": {"r²SCAN": -31.2, "PBEsol": -31.6, "RPBE": -28.7, "spread": 2.9}, "400 °C": {"r²SCAN": -28.1, "PBEsol": -28.4, "RPBE": -25.9, "spread": 2.5}}, "limiting saddle, in r²SCAN": {"moving atoms": [{"element": "Si", "off the straight line": 1.42, "neighbours": {"Rh": "1 at 2.26, 1 at 2.29", "Si": "1 at 2.98, 1 at 3.12"}, "Bader charge": 0.8}], "structure": {"elements, in order": "Si20Rh20Si23Rh28", "positions": [[10.1055, -4.3576, 6.5], [12.447, -0.6094, 8.1556], [13.3087, -3.3113, 8.765], [10.9673, -4.967, 9.2019], [10.1055, -1.0463, 9.8113], [5.4227, 2.265, 6.5], [17.1299, -0.6094, 8.1556], [8.6259, 3.3113, 8.765], [6.2845, 1.6556, 9.2019], [14.7884, -1.0463, 9.8113], [10.1055, 2.265, 6.5], [3.0813, -0.6094, 8.1556], [13.3087, 3.3113, 8.765], [10.9673, 1.6556, 9.2019], [10.1055, 5.5763, 9.8113], [14.7884, 2.265, 6.5], [7.7642, -0.6094, 8.1556], [8.6259, -3.3113, 8.765], [15.6502, 1.6556, 9.2019], [5.4227, -1.0463, 9.8113], [13.3339, -2.3007, 6.5], [3.056, 1.6556, 7.145], [0.7146, 0.0, 7.5106], [10.9925, -2.6663, 8.1556], [3.9682, 1.0106, 9.8113], [8.6511, 4.3219, 6.5], [7.7389, 1.6556, 7.145], [5.3975, 0.0, 7.5106], [6.3097, 3.9563, 8.1556], [8.6511, 1.0106, 9.8113], [3.9682, -2.3007, 6.5], [12.4217, 1.6556, 7.145], [10.0803, 0.0, 7.5106], [10.9925, 3.9563, 8.1556], [13.3339, 1.0106, 9.8113], [8.6511, -2.3007, 6.5], [7.7389, -4.967, 7.145], [14.7632, 0.0, 7.5106], [6.3097, -2.6663, 8.1556], [8.6511, -5.612, 9.8113], [12.4337, -3.9332, 11.4802], [3.9333, 0.0273, 12.0716], [10.9344, -1.6639, 12.5118], [10.1241, -4.4183, 13.2524], [12.3896, -0.6611, 14.6062], [7.7719, 2.71, 11.4761], [8.6273, -0.0059, 12.0479], [15.6271, -1.6781, 12.4876], [5.3511, 2.2563, 13.2795], [17.0963, -0.6663, 14.6199], [6.8401, 2.1499, 15.8631], [12.4248, 2.6765, 11.4732], [13.278, 0.0222, 12.0877], [10.9494, 4.9456, 12.5092], [10.0989, 2.2641, 13.4588], [3.0449, -0.4976, 14.7509], [13.4101, 3.399, 15.2102], [7.739, -3.9522, 11.4455], [17.9838, 0.0155, 12.0828], [6.2803, -1.6356, 12.4877], [14.7969, 2.193, 13.2711], [7.6783, -0.6107, 14.6807], [8.6252, -3.2116, 15.2157], [12.4159, -1.6589, 10.4401], [10.0787, -3.3091, 10.812], [1.6255, 0.6445, 11.4105], [13.2858, -2.3316, 13.0676], [3.0422, 1.6213, 13.7171], [0.645, -0.0722, 14.0185], [10.8886, -2.6249, 14.658], [7.7394, 4.9685, 10.4587], [5.3806, 3.3256, 10.8188], [6.3317, 0.6943, 11.4522], [8.6769, 4.2455, 13.0833], [7.6763, 1.6347, 13.7988], [5.3176, -0.0402, 14.0434], [6.2967, 4.0096, 14.7048], [3.0571, -1.6612, 10.4233], [10.0752, 3.3319, 10.7989], [11.0015, 0.6707, 11.4531], [4.0197, -2.3509, 12.9792], [12.4022, 1.637, 13.8384], [9.9392, -0.0519, 14.0213], [11.1951, 4.1091, 14.705], [7.7322, -1.6567, 10.3975], [5.3968, -3.3099, 10.7856], [15.6824, 0.6604, 11.4326], [8.5957, -2.355, 12.9742], [7.7243, -4.9837, 13.7997], [14.7104, -0.0781, 14.0], [6.3355, -2.6368, 14.6854]]}}}, "across [001]": {"the hops in one period of r²SCAN's route, each in some orientation and sense": [3, 2], "limiting hop": {"r²SCAN": 3, "PBEsol": 3, "RPBE": 3}, "migration barrier, eV": {"r²SCAN": 2.08, "PBEsol": 2.23, "RPBE": 1.92, "spread": "0.31 eV, or 15% of their mean size"}, "activation energy, with its formation, eV": {"r²SCAN": 2.74, "PBEsol": 2.91, "RPBE": 2.46, "spread": "0.44 eV, or 16% of their mean size"}, "rates": {"r²SCAN unstable mode, i THz": 2.9, "r²SCAN Vineyard prefactor from form 1, in the fixed cell, THz": 4.4, "log10 of the passages over one such saddle each way, per second, over the number of defects in the lowest form": {"100 °C": {"r²SCAN": -15.5, "PBEsol": -17.5, "RPBE": -13.3, "spread": 4.2}, "300 °C": {"r²SCAN": -5.7, "PBEsol": -7.0, "RPBE": -4.2, "spread": 2.8}, "400 °C": {"r²SCAN": -3.0, "PBEsol": -4.1, "RPBE": -1.7, "spread": 2.4}}}, "log10 of the defect's own diffusion coefficient at 300 °C, in cm²/s": {"r²SCAN": -20.0, "PBEsol": -21.4, "RPBE": -18.6}, "log10 of δD, in cm³/s": {"100 °C": {"r²SCAN": -47.3, "PBEsol": -49.6, "RPBE": -43.6, "spread": 6.0}, "300 °C": {"r²SCAN": -34.4, "PBEsol": -35.9, "RPBE": -32.0, "spread": 3.9}, "400 °C": {"r²SCAN": -30.8, "PBEsol": -32.1, "RPBE": -28.8, "spread": 3.3}}, "limiting saddle, in r²SCAN": {"moving atoms": [{"element": "Si", "off the straight line": 0.96, "neighbours": {"Rh": "1 at 2.24, 1 at 2.29", "Si": "1 at 2.81"}, "Bader charge": 0.78}], "structure": {"elements, in order": "Si20Rh20Si23Rh28", "positions": [[10.1055, -4.3576, 6.5], [12.447, -0.6094, 8.1556], [13.3087, -3.3113, 8.765], [10.9673, -4.967, 9.2019], [10.1055, -1.0463, 9.8113], [5.4227, 2.265, 6.5], [17.1299, -0.6094, 8.1556], [8.6259, 3.3113, 8.765], [6.2845, 1.6556, 9.2019], [14.7884, -1.0463, 9.8113], [10.1055, 2.265, 6.5], [3.0813, -0.6094, 8.1556], [13.3087, 3.3113, 8.765], [10.9673, 1.6556, 9.2019], [10.1055, 5.5763, 9.8113], [14.7884, 2.265, 6.5], [7.7642, -0.6094, 8.1556], [8.6259, -3.3113, 8.765], [15.6502, 1.6556, 9.2019], [5.4227, -1.0463, 9.8113], [13.3339, -2.3007, 6.5], [3.056, 1.6556, 7.145], [0.7146, 0.0, 7.5106], [10.9925, -2.6663, 8.1556], [3.9682, 1.0106, 9.8113], [8.6511, 4.3219, 6.5], [7.7389, 1.6556, 7.145], [5.3975, 0.0, 7.5106], [6.3097, 3.9563, 8.1556], [8.6511, 1.0106, 9.8113], [3.9682, -2.3007, 6.5], [12.4217, 1.6556, 7.145], [10.0803, 0.0, 7.5106], [10.9925, 3.9563, 8.1556], [13.3339, 1.0106, 9.8113], [8.6511, -2.3007, 6.5], [7.7389, -4.967, 7.145], [14.7632, 0.0, 7.5106], [6.3097, -2.6663, 8.1556], [8.6511, -5.612, 9.8113], [12.4519, -3.9231, 11.461], [3.914, 0.0194, 12.149], [10.9466, -1.6915, 12.528], [10.0852, -4.4286, 13.287], [12.3826, -0.6783, 14.6103], [7.7567, 2.6703, 11.4483], [8.6097, 0.0273, 12.0715], [15.6383, -1.6811, 12.5201], [5.441, 2.3051, 13.2861], [17.0413, -0.5198, 14.7437], [8.7139, 3.4523, 15.2305], [12.4318, 2.6891, 11.4703], [13.2907, 0.0113, 12.0785], [11.0056, 5.0053, 12.5711], [10.1217, 2.198, 13.31], [4.1864, 1.3268, 15.6018], [13.3303, 3.4326, 15.1809], [7.7385, -3.9422, 11.453], [17.9593, 0.0163, 12.0455], [6.2617, -1.6547, 12.4737], [14.7723, 2.2111, 13.2783], [7.6941, -0.5644, 14.6725], [8.609, -3.1774, 15.224], [12.42, -1.6572, 10.4455], [10.0702, -3.2956, 10.8146], [1.6354, 0.6867, 11.4211], [13.3219, -2.3493, 13.0736], [3.0088, 1.627, 13.7143], [0.4968, -0.0711, 13.9587], [10.899, -2.6577, 14.6845], [7.7256, 4.9621, 10.4161], [5.3964, 3.3179, 10.8163], [6.3199, 0.6615, 11.4625], [8.6711, 4.2348, 12.9694], [7.7304, 1.6825, 13.8181], [5.3607, 0.0466, 14.1035], [6.474, 4.0715, 14.7103], [3.0508, -1.6458, 10.429], [10.0933, 3.3249, 10.7856], [11.0021, 0.6663, 11.4414], [3.9782, -2.3289, 13.0094], [12.4268, 1.624, 13.7995], [9.9807, -0.0748, 14.0168], [10.989, 3.9194, 14.6502], [7.7344, -1.6552, 10.3937], [5.3843, -3.3067, 10.797], [15.6819, 0.6636, 11.4383], [8.584, -2.3342, 12.9846], [7.6769, -4.9194, 13.834], [14.6927, -0.0804, 14.0201], [6.2995, -2.5868, 14.6835]]}}}}, "for reference, copper's vacancy on (111), calculated alike": {"migration barrier, eV": {"r²SCAN": 0.74, "PBEsol": 0.75, "RPBE": 0.63}, "activation energy, with its formation, eV": {"r²SCAN": 1.61, "PBEsol": 1.68, "RPBE": 1.35}}, "run_times": ["r²SCAN relaxation of the crystal, and its stresses in each functional, in the DFT code (8 atoms): 77 s on 16 vCPUs (AMD EPYC).", "r²SCAN relaxation of the clean face in the DFT code (23 atoms): 25 s on 16 vCPUs (AMD EPYC).", "r²SCAN relaxation, 4 runs (91 to 92 atoms): 9 to 12 s each on one H100.", "r²SCAN single point, with a search for lower electronic states, in the DFT code, 6 runs (91 to 92 atoms): 25 to 39 s each on one H100.", "PBEsol single point, with a search for lower electronic states, in the DFT code, 6 runs (91 to 92 atoms): 15 to 22 s each on one H100.", "RPBE single point, with a search for lower electronic states, in the DFT code, 6 runs (91 to 92 atoms): 16 to 28 s each on one H100.", "r²SCAN vibrations in the DFT code (92 atoms): 122 s on one H100.", "search for forms and paths on a learned potential, 2 runs (91 atoms): 1,033 to 1,134 s each on 16 vCPUs (AMD EPYC).", "r²SCAN single points on proposed structures in the DFT code, 4 runs (91 atoms): 9 to 25 s each on one H100.", "r²SCAN climbing-image elastic band in the DFT code, 4 runs (91 atoms): 41 to 53 s each on one H100.", "r²SCAN vibrations, for some of the atoms, in the DFT code, 12 runs (91 atoms): 110 to 141 s each on one H100."]}